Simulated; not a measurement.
{"formula": "SrLa2Pd", "space_group": "Cmcm", "property": "relaxed structure and formation energy", "method": {"name": "r²SCAN", "program": "dft", "known_error": "On alloys and other crystals with few anions or none in our tests, it missed measured formation enthalpies by 0.05 eV per atom and volumes by 1.5% on average. Its competing phases and elements may have used any of our builds. Put on one zero, their energies agreed within 0.13 meV per atom in nine of ten, but about one magnetic run in fifty ended in another state."}, "notes": ["The hull is built from a list of measured and predicted phases of these elements, in the same method. Most of those were relaxed by a learned potential and then loosely by DFT, which in a few left the potential's cell as it was.", "In our tests the cohesive energies of 22 transition metals missed by 0.4 eV per atom on average, and a compound carries its elements' errors in proportion.", "The states at the Fermi level are averaged over about 0.1 eV.", "Our list of phases has no other structure of this formula, so none was compared.", "r²SCAN can give a metal moments that are too large, or that the real one lacks, and can choose the wrong order."], "caution": "Some of these results are doubtful; see the notes after them.", "structure": {"cell": {"a": 4.104, "b": 13.144, "c": 10.413}, "sites": [["Sr", "4c", 0, 0.0771, 0.25], ["La", "8f", 0, 0.3522, 0.068], ["Pd", "4c", 0, 0.7758, 0.25]], "relaxed_in": "r²SCAN", "before_relaxation": {"source": "a calculated one from the Alexandria database", "space_group": "Cmcm", "cell": {"a": 4.176, "b": 12.93, "c": 10.164}, "sites": [["Sr", "4c", 0, 0.0739, 0.25], ["La", "8f", 0, 0.3547, 0.0643], ["Pd", "4c", 0, 0.778, 0.25]]}}, "values": {"formation_energy_eV_per_atom": -0.35, "energy_above_hull_meV_per_atom": 89, "cohesive_energy_eV_per_atom": 3.79, "band_gap_eV": 0.0, "states_at_fermi_level_per_eV_per_atom": 0.89, "unenhanced_sommerfeld_coefficient_mJ_per_K2_per_mol_of_atoms": 2.1, "density_g_per_cm3": 5.58, "volume_Å3_per_atom": 35.11, "magnetic_order": "ferromagnetic", "kind_of_order_is_decided_in_this_method": false, "net_moment_μB_per_formula_unit": 0.78, "dimensions_of_bonding": 3, "is_polar": false, "nearest_neighbours_Å": {"La–Pd": 2.97, "Sr–Pd": 3.32}, "neighbours": {"Sr": "3 Pd (2 at 3.32 and 1 at 3.96 Å, the nearest two 76° apart), 10 La (4 at 4.00, 4 at 4.07 and 2 at 4.08 Å) and 2 Sr at 4.10 Å", "La": "3 Pd (2 at 2.97 and 1 at 3.71 Å, the nearest two 87° apart), 3 La (2 at 3.66 and 1 at 3.79 Å) and 5 Sr (2 at 4.00, 2 at 4.07 and 1 at 4.08 Å)", "Pd": "6 La (4 at 2.97 and 2 at 3.71 Å) and 3 Sr (2 at 3.32 and 1 at 3.96 Å)"}, "lowest_mixture_of_other_formulas": [{"formula": "La7Pd3", "space_group": "P6_3mc", "share_of_atoms": 0.625, "formation_energy_eV_per_atom": -0.534, "structure_is_from": "the Materials Project"}, {"formula": "Sr", "share_of_atoms": 0.25}, {"formula": "LaPd", "space_group": "Cmcm", "share_of_atoms": 0.125, "formation_energy_eV_per_atom": -0.844, "structure_is_from": "the Materials Project"}], "energy_above_that_mixture_meV_per_atom": 89}, "notes_on_the_results": {"notes": ["DFT reaches this structure both by itself and after a learned potential has taken the relaxation's first steps. No distortion of lower symmetry was looked for, except any that an order of spins or orbitals brings, so the crystal may be unstable against one.", "A rougher run with slight opposed spins ended close enough in energy to parallel spins that those may not be the lowest, so the kind of order isn't decided.", "The formation energy is relative to fcc Sr (ferromagnetic in r²SCAN, unlike the real metal; the moments lower that metal by about 8 meV per Sr atom), double hcp La and fcc Pd (ferromagnetic in r²SCAN, unlike the real metal; the moments lower that metal by about 10 meV per Pd atom)."]}, "run_times": {"relaxation_and_ground_state": ["The learned potential PET-MAD, first guess at the structure, which DFT may not use (8 atoms): 14 s on 4 vCPUs (AMD EPYC).", "r²SCAN single point, 9 runs (8 atoms): from 17 s (160 k-points, light settings) to 4.7 min (160 k-points, spin-polarised, light settings) on 4 vCPUs, summing to 14 min.", "r²SCAN single point, 3 runs (spin-polarised, light settings): from 23 s (16 atoms, 80 k-points) to 2.6 min (16 atoms, 96 k-points) on 16 vCPUs, summing to 5.3 min.", "r²SCAN relaxation, 6 runs (8 atoms): from 11 s (144 k-points, 2 steps) to 63 s (144 k-points, spin-polarised, 7 steps) on 16 vCPUs, summing to 4.0 min.", "r²SCAN single point with band energies (8 atoms, 324 k-points, bands at 160 k-points, spin-polarised): 97 s on 16 vCPUs (Intel Xeon).", "Together these used 3.9 vCPU-hours."]}}